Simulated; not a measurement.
{"formula": "LaMnO3", "space_group": "P6_3/mmc", "property": "optical response and colour of a metal", "method": {"name": "r²SCAN+U (U = 1.7 eV on Mn)", "program": "dft", "known_error": "In our tests on 21 metals, its reflectance near 633 nm missed the measured one by 4 percentage points in the median, but by 19 to 28 in copper, TiN and AuAl₂, and in an earlier test by 38 in VN."}, "notes": ["The spectrum is that of independent particles, without local fields or spin–orbit coupling. The free electrons' damping isn't calculated, but taken as 0.1 eV. The transitions between bands are smeared by 0.1 eV, and their lifetimes, which would smooth peaks and dips, are left out.", "A reflectance is a flat surface's at normal incidence, and the colour is that of its mirror reflection in daylight. They and ε are means over polarisations. The film is free-standing and has that mean ε, and the sunlight is AM1.5G. The sphere is far smaller than the wavelength, and a value for a range is a mean over photon energy.", "These are the figures of the magnetic order that is given, and can change much with that order. The plasma energy and colour can be far off if the moments are false. r²SCAN+U misplaces the f levels of La, so the transitions from or to them are unreliable.", "The remaining notes are on the crystal's structure and ground state.", "r²SCAN+U can choose the wrong magnetic order, or give one to a crystal that really has none."], "caution": "Some of these results are doubtful; see the notes after them.", "structure": {"cell": {"a": 3.815, "c": 11.355}, "sites": [["La", "2a", 0, 0, 0], ["Mn", "2c", "1/3", "2/3", 0.25], ["O", "2b", 0, 0, 0.25], ["O", "4f", "1/3", "2/3", 0.0873]], "relaxed_in": "r²SCAN+U (U = 1.7 eV on Mn)", "starting_structure": "a calculated one from the Alexandria database"}, "values": {"unscreened_plasma_energy_of_free_electrons_eV": null, "polarisation_of_plasmon_and_onset": "none, as they are those of the mean ε", "lowest_plasmon_eV": null, "interband_onset_eV": null, "reflectance_percent": {"450 nm": 16, "550 nm": 14, "633 nm": 14, "650 nm": 14}, "permittivity_at_633_nm": {"ε1": 4.4, "ε2": 0.98}, "interband_ε2": {"0.5 eV": 4.7, "0.75 eV": 2.7, "1 eV": 1.9, "1.25 eV": 1.4, "1.5 eV": 1.2, "2 eV": 0.97, "3 eV": 1.2, "5 eV": 3.6}, "colour_CIELAB": {"L*": 45, "a*": -1, "b*": -2, "C*": 2}, "sunlight_absorbed_by_an_opaque_piece_percent": 85, "daylight_through_a_10_nm_film_percent": 86, "width_of_hyperbolic_range_eV": 0.0, "absorption_of_a_small_sphere_in_water_um2_per_um3": {"400 to 700 nm": 5.4, "700 to 1350 nm": 3.8}, "mean_interband_ε2_from_800_to_2500_nm": 2.2}, "ground_state": {"method": "r²SCAN+U", "program": "dft", "energy_above_hull_meV_per_atom": 109, "magnetic_order": "antiferromagnetic", "kind_of_order_is_decided_in_this_method": false}, "notes_on_the_results": {"notes": ["In this method it is a semimetal, whose few free carriers depend on how the Fermi level is smeared. Their plasma energy comes out about 0.3 eV (0.4 across c and 0.0 along c), which is too rough to count as a value, and the plasmon gets none either.", "Up to 8 eV, the mean ε₂ of the transitions between bands has local peaks of 1.9 at 2.8 eV, 3.7 at 5.0 eV and 5.6 at 5.9 eV. It is already over 1 at 0.3 eV, the lowest energy that is looked at, so no onset is given. But it falls under 1 higher up. Counting only energies below 5 eV, it stays there longest from 3.22 eV, and that stretch ends at 3.87 eV.", "At 633 nm, depending on the polarisation, it reflects 12% across c and 17% along c, a contrast of 5 points.", "Between 0.5 and 5 eV, a small sphere of it in water absorbs with its most prominent peak at 2.84 eV, where its cross-section for each volume is 9.8 μm² per μm³ and ε is 3.1 + 1.9i for the polarisation that absorbs most. By 5 eV that cross-section has risen further, to 20. The sphere's plasmon needs ε₁ near −3.5 and a small ε₂.", "The remaining notes are on the crystal's structure and ground state.", "The crystal lies 109 meV per atom above another structure of this formula, a measured one (COD 1006141) in space group Pnma.", "The magnetic order is undecided, since the lowest states are too close to rank with confidence.", "The Mn ions lie on a symmetry axis and, by a rough count from the net moment, may have their d level partly filled, and no run started from a Jahn–Teller distortion that alternates from ion to ion. So r²SCAN+U could have missed a gap that needs such a distortion, or an order of the orbitals or charges.", "The crystal comes out as a metal with its U, which suits insulators: a U favours moments, and an order of charges or orbitals that would open a gap can be missed."]}, "run_times": {"this_property": ["r²SCAN+U single point with independent-particle optics (10 atoms, 845 k-points, 124 bands, k·p interpolation between the k-points, spin-polarised): 60 s on 16 vCPUs (Intel Xeon)."]}}